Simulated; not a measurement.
{"formula": "NiSb3", "space_group": "Im-3", "property": "surface energy and work function", "of": {"face": "(1 1 0)", "terminations": ["Sb, with 2 Sb at 0.13 Å beneath it as cut", "2 Sb, with Ni2Sb2 at 1.06 Å beneath it as cut"]}, "method": {"name": "r²SCAN on a slab", "program": "dft", "known_error": "In our r²SCAN tests, work functions were 0.2 eV too low on average and up to 0.7 (37 faces of 16 crystals), and five elements' mean surface energies within 21% of measurement; compounds' are untested."}, "notes": ["The slab has no spin, so any moment that Ni would take up at the face is left out.", "The surface stress is rough: in our test on one face of a metal, it went from 0.8 to 1.9 N/m with the mesh and the thickness.", "The slab's two sides differ, so its energy and stress are their means, and any pair of numbers is in the order of the terminations.", "The slab is bare and stoichiometric. A learned potential (PET-OMat) chose its cut and starting positions, from which r²SCAN relaxed it, with its middle held. A reconstruction may have been missed, and no other thickness was tried.", "The values leave out spin–orbit coupling."], "values": {"mean_surface_energy_J_per_m2": 0.56, "work_function_eV": [4.51, 4.61], "mean_tensile_surface_stress_averaged_over_directions_N_per_m": 0.9, "outer_atoms_move_out_from_slab_middle_A": [{"Sb": -0.26}, {"Sb": -0.06}]}, "structure": {"cell": {"a": 9.187}, "sites": [["Ni", "8c", 0.25, 0.25, 0.25], ["Sb", "24g", 0, 0.1585, 0.3373]], "relaxed_in": "r²SCAN", "starting_structure": "a calculated one from the Materials Project", "slab": {"atoms": 32, "thickness_A": 13.0, "surface_cell": {"a": 7.96, "b": 7.96, "gamma": 109.5}}}, "ground_state": {"method": "r²SCAN", "program": "dft", "energy_above_hull_meV_per_atom": 15, "magnetic_order": "none"}, "notes_on_the_results": {"notes": ["The cut breaks 6.7 Ni–Sb (2.57 Å) and 3.4 Sb–Sb (2.91 to 2.99 Å) bonds per nm², for the two new faces together.", "Another cut of this face gives 0.59 J/m², as the mean of its two sides."]}, "run_times": {"this_property": ["The learned potential PET-OMat, first guess at the structure, which DFT may not use (16 atoms): 11 s on 4 vCPUs (AMD EPYC).", "The learned potential PET-OMat, screening and relaxations of candidate slabs, 3 runs (at most 112 atoms): from 1.9 min (1 face) to 3.7 min (8 faces) on 16 vCPUs (AMD EPYC), summing to 7.7 min.", "r²SCAN relaxation in a fixed cell, 6 runs (cell with vacuum): from 60 s (32 atoms, 25 k-points, 5 steps) to 5.3 min (64 atoms, 15 k-points, 8 steps) on 16 vCPUs (AMD EPYC), summing to 16 min.", "r²SCAN single point, 10 runs: from 58 s (32 atoms, 49 k-points, cell with vacuum) to 3.1 min (48 atoms, 35 k-points, cell with vacuum) on 16 vCPUs, summing to 19 min.", "Together these used 11 vCPU-hours.", "These runs were for 6 cuts of its faces together."]}}